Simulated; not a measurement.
{"formula": "RbMn(NO2)3", "space_group": "R3", "property": "magnetic ordering temperature, exchange couplings and magnons", "method": {"name": "r²SCAN+U (U = 1.7 eV on Mn) fit to collinear orders' energies, with a classical Monte Carlo", "program": "The DFT code and UppASD 6.0.2", "known_error": "On oxides and fluorides with a U it was mostly too low, and came within a quarter of the measured ordering temperature for 7 of 9 in our first test but only 1 of 11 in a second, where it gave 0.1 to 2 times the measured one, and it was far too high for a ferromagnetic iodide."}, "notes": ["The couplings are from the energies of collinear orders, with the relaxed crystal held. 6 runs were made, in cells of up to 22 atoms. The k-meshes have 27 to 36 points.", "They are fitted to E = −Σ J e·e over pairs of unit vectors, so a positive J favours parallel spins. There are 3 couplings, out to 8.9 Å, which take in those of longer bonds. The fit has no separate term for one bond within that reach, at 7.45 Å, so its coupling is either missing or taken in by others. They have as many terms as there are energies, so nothing tests the fit.", "The magnons are from linear spin-wave theory without anisotropy.", "The Curie–Weiss temperature is much rougher than an ordering temperature, and can have the wrong sign where couplings compete.", "A coupling's neighbours are the number of such pairs that an atom of its first site has, on average.", "With the same couplings, quantum spins S would have mean-field and Curie–Weiss temperatures (S + 1)/S times as large as these classical ones.", "With a U the couplings and magnons may still be too strong. Classical spins order too low, which can hide that in the temperature.", "The remaining notes are on the crystal's structure and ground state.", "In our tests on oxides of divalent Mn or Ni, the gap in r²SCAN with a U was mostly too narrow, by up to 1.8 eV.", "r²SCAN+U can choose the wrong magnetic order, or give one to a crystal that really has none."], "values": {"neel_temperature_K": 3.3, "mean_field_temperature_K": 5.3, "curie_weiss_temperature_K": -7.9, "model_keeps_the_order": true, "magnon_bandwidth_meV": 0.59, "fastest_magnon_speed_km_per_s": 0.28, "slowest_magnon_speed_km_per_s": 0.14, "mean_spins_with_what_they_induce_μB": {"Mn": 5.0}, "chief_couplings": [{"pair": "Mn–Mn", "distance_Å": 5.23, "neighbours": 6, "spins": "opposed", "J_meV": -0.28}, {"pair": "Mn–Mn", "distance_Å": 7.36, "neighbours": 6, "spins": "parallel", "J_meV": -0.06}, {"pair": "Mn–Mn", "distance_Å": 8.95, "neighbours": 2, "spins": "opposed", "J_meV": 0.0}]}, "structure": {"cell": {"a": 7.45, "c": 8.95}, "sites": [["Rb", "3a", 0, 0, 0], ["Mn", "3a", 0, 0, 0.4613], ["N", "9b", 0.1782, 0.3908, 0.3035], ["O", "9b", 0.1037, 0.4413, 0.9528], ["O", "9b", 0.1039, 0.7186, 0.4102]], "relaxed_in": "r²SCAN+U (U = 1.7 eV on Mn)", "starting_structure": "a calculated one from the Open Quantum Materials Database"}, "ground_state": {"method": "r²SCAN+U", "program": "dft", "energy_above_hull_meV_per_atom": 190, "magnetic_order": "antiferromagnetic"}, "notes_on_the_results": {"notes": ["All of one atom's couplings add up to: Mn +1.36 meV. In such a sum each counts as positive where it favours this order. In the model, parallel spins lie 1.7 meV per spin above this order, with the structure held.", "In the model this order is stable against every small turn, so no spiral, canting or other order lies lower."]}, "run_times": {"this_property": ["r²SCAN+U single point, 2 runs (22 atoms, 3×3×3 k-mesh, spin-polarised): 20 to 22 s each on 4 vCPUs (Intel Xeon).", "r²SCAN+U single point, 4 runs (22 atoms, 36 k-points, spin-polarised): 4 to 27 s each on 16 vCPUs, summing to 53 s.", "UppASD, classical Heisenberg Monte Carlo temperature scan with the model's ground state and spin waves (2 spins and 14 couplings per cell, supercells of some thousands of spins): 14 s on 16 vCPUs (Intel Xeon).", "Together these used 21 vCPU-minutes."]}}